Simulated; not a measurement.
{"about": "The threshold displacement energy is the least kinetic energy that one atom of a crystal has to be given for a defect to be left behind. It decides which ions and electrons damage the crystal in plasma etching, ion implantation and electron microscopy, and it depends strongly on the direction of the kick.", "case": "W, bonded to 6 S, in WS2 (2H structure), kicked in one direction (about 3° off [0 0 0 1], 48° from pointing at a bonded neighbour)", "series": ["Displacing W, bonded to 6 S, in WS2 (2H structure), as the kick's direction (indexed in hexagonal axes) changes", "Displacing an atom A, bonded to 6 X, in crystals AX2 of the 2H structure, with the kick's direction fixed (about 3° off [0 0 0 1], 48° from pointing at a bonded neighbour), as the crystal changes"], "method": "Born–Oppenheimer molecular dynamics in r²SCAN, in VASP (plane waves to 300 eV, the PAW files W_sv, S, the Γ point alone, no spin, and Gaussian smearing of 0.1 eV), in a cell of 150 atoms at the lattice constants of r²SCAN+rVV10. One atom of the relaxed crystal is given the kick, and our own velocity Verlet integrator moves the atoms on VASP's forces. Friction on the half of the atoms that lie farthest from the kick stands in for the rest of the crystal. A trajectory ends once every atom is back on a site of its own element, though not necessarily its first one, or once the damage has stopped changing. What is left is then relaxed, and counts as damage if an atom is still out of place and the cell lies over 0.5 eV above the perfect one. The kick is raised in strides of 20%, or more while no atom gets far, and the first stride that leaves damage is halved. Where an atom first went over 1.8 bonds and came back, at under two thirds of the threshold, the kicks 9.5% on either side are tried too. This is the bulk crystal, in which the next layer stops an atom that would leave a monolayer.", "limits": "The nuclei are classical and start at rest, with no thermal or zero-point motion, which would blur the threshold. The electrons stay in their lowest state without spin, so excited states and doping play no part. The cell as a whole is neutral, though a vacancy and an interstitial in it can take opposite charges. Damage counts as lasting if it's still there at the end, however small the barrier to its healing, so much of it may not survive at room temperature. A stronger kick doesn't always leave more damage, and a narrow window of damage can be missed between the kicks that were tried, or below them.", "tests_of_the_method": "The cell's size, the friction and the rules for ending a trajectory were tested without DFT, on 180 thresholds in eight classical models of Si, diamond, SiC, GaN, CdTe, quartz and MgO, against longer runs in cells of about 4,000 atoms with no friction, and with the damage relaxed in both. Of the thresholds for any damage, 60% were the same and 86% within 20%, but 8% differed by over a factor of 1.5, and those for a vacancy and an interstitial did about as well. In the same models a search in steps of 9.5% found a lower window of damage in a tenth of the cases, a median 30% lower. The PAW files' errors at short range are from two free atoms' energy in r²SCAN, in VASP at 400 eV, less that with all electrons, in PySCF. Of 24 relaxed vacancy–interstitial pairs that were drawn at random (in Al2O3, AlN, GaAs, Ge, MgO, Si3N4, SiC, SiGe, SiO2), and run for 0.5 ps at about 250 K, 24 lasted. ", "lab_check": "In crystals of this sort these thresholds haven't been checked against measurements. In oxides, the same method's least thresholds for O came out 60% and 72% under two measured ones.", "crystal_in_r²SCAN": {"name": "WS2 (2H structure)", "axes_in_which_directions_are_indexed_Å": {"a": [3.173, 0.0, 0.0], "b": [-1.587, 2.748, 0.0], "c": [0.0, 0.0, 12.453]}, "volume_per_atom_Å³": 18.1, "masses_Da": {"W": 183.84, "S": 32.06}, "shortest_distance_between_the_supercell's_images_Å": 15.0, "the_struck_atom's_bonds_Å": {"S": [2.41, 2.41, 2.41, 2.41, 2.41, 2.41]}, "note": "The cell, and so its axes and volume, are r²SCAN+rVV10's.", "the_struck_atom's_Bader_charge": 1.36, "mean_Bader_charges": {"W": 1.37, "S": -0.68}}, "direction": {"name": "about 3° off [0 0 0 1], 48° from pointing at a bonded neighbour", "unit_vector": [-0.039, 0.035, 0.999], "atoms_near_its_line": [{"element": "S", "ahead_Å": 1.46, "aside_Å": 1.91}, {"element": "S", "ahead_Å": 1.59, "aside_Å": 1.81}, {"element": "S", "ahead_Å": 1.62, "aside_Å": 1.78}, {"element": "S", "ahead_Å": 4.66, "aside_Å": 0.24}]}, "threshold_displacement_energy_in_r²SCAN": {"for_any_lasting_damage": {"eV": 15.0, "between_eV": [14.3, 15.7]}, "for_a_vacancy_and_an_interstitial": {"eV": 15.0, "between_eV": [14.3, 15.7]}, "about": "Each is the middle of the two kicks that it lies between. The second needs an empty site: one that is left over when as many sites as possible are each given an atom of their own, within 0.8 of their shortest bond, or 0.65 for an atom of another element that has a nearer site. The second is usually sought up to three times the first, or 153 eV. The first also counts switched bonds and swapped atoms, if they cost over 0.5 eV. Either counts damage among any of the crystal's elements, and not only the struck one."}, "kicks_tried_in_r²SCAN": [{"kick_eV": 6.91, "outcome": "no damage: the crystal healed", "farthest_move_of_the_struck_atom_Å": 0.93, "most_kinetic_energy_of_another_atom_eV": 0.6, "fs": 59, "steps": 14, "drift_in_energy_as_percent_of_the_kick": 0.5}, {"kick_eV": 11.9, "outcome": "no damage: the crystal healed", "farthest_move_of_the_struck_atom_Å": 1.46, "most_kinetic_energy_of_another_atom_eV": 1.0, "fs": 210, "steps": 44, "drift_in_energy_as_percent_of_the_kick": 0.9}, {"kick_eV": 14.3, "outcome": "no damage: the crystal healed", "farthest_move_of_the_struck_atom_Å": 1.79, "most_kinetic_energy_of_another_atom_eV": 2.7, "fs": 294, "steps": 67, "drift_in_energy_as_percent_of_the_kick": -0.8}, {"kick_eV": 15.7, "outcome": "damage (empty sites: 1 W; atoms between sites or sharing one: 1 W)", "farthest_move_of_the_struck_atom_Å": 2.65, "most_kinetic_energy_of_another_atom_eV": 1.3, "stored_energy_eV": 8.28, "fs": 611, "steps": 121, "drift_in_energy_as_percent_of_the_kick": -1.5}, {"kick_eV": 17.2, "outcome": "damage (empty sites: 1 W; atoms between sites or sharing one: 1 W)", "farthest_move_of_the_struck_atom_Å": 2.97, "most_kinetic_energy_of_another_atom_eV": 1.4, "stored_energy_eV": 8.29, "fs": 592, "steps": 118, "drift_in_energy_as_percent_of_the_kick": -0.3}], "course_of_the_weakest_damaging_kick_in_r²SCAN": {"kick_eV": 15.7, "columns": ["fs", "the struck atom's distance from its site, Å", "its kinetic energy, eV", "the cell's potential energy, eV"], "rows": [[10.93, 0.43, 13.1, 2.4], [13.96, 0.54, 11.76, 3.41], [20.58, 0.76, 8.86, 4.84], [28.28, 0.97, 6.35, 5.59], [45.9, 1.36, 3.54, 9.57], [61.82, 1.64, 2.22, 11.58], [93.67, 2.04, 1.22, 12.01], [141.45, 2.52, 0.43, 11.95], [209.66, 2.59, 0.2, 12.03], [314.23, 2.08, 0.11, 11.72], [473.35, 2.32, 0.08, 10.57]], "highest_potential_energy": {"eV": 13.69, "as_percent_of_the_kick": 87, "fs": 168.0, "the_struck_atom's_distance_from_its_site_Å": 2.62}, "most_kinetic_energy_of_another_atom": {"element": "S", "eV": 1.25, "fs": 32.4}, "closest_approaches_Å": {"S–S": 2.3, "S–W": 2.04, "W–W": 3.03}, "error_of_the_PAW_files_for_two_free_atoms_that_close_as_percent_of_the_kick": {"S–W": 0.1}}, "what_it_leaves_in_r²SCAN": {"kick_eV": 15.7, "the_struck_atom_ends": "between sites, 2.3 Å from its start", "empty_sites": [{"element": "W", "from_the_struck_atom's_site_Å": 0.0}], "atoms_out_of_place": 1, "those_atoms": [{"atom": "the struck W (number 0)", "moved_Å": 2.26, "nearest_site": "S", "from_that_site_Å": 1.94, "from_the_nearest_empty_site_or_its_periodic_image_Å": 2.26, "neighbours_Å": [["S", 2.21], ["S", 2.22], ["S", 2.23], ["S", 2.35], ["W", 3.88]]}], "atoms_that_took_a_like_atom's_site": 0, "stored_energy_eV": 8.28, "stored_as_percent_of_the_kick": 53}, "energies_by_method": {"about": "Single points in VASP, without spin, on the r²SCAN structures from the kick of 15.7 eV, each less the perfect cell's energy in the same method. They show how far the methods agree on the energies behind the threshold, and aren't thresholds themselves.", "potential_energy_of_its_highest_frame": {"r²SCAN": {"eV": 13.69}, "PBEsol": {"eV": 12.98, "percent_over_r²SCAN": -5.2}, "RPBE": {"eV": 13.46, "percent_over_r²SCAN": -1.7}, "HSE06": {"eV": 14.35, "percent_over_r²SCAN": 4.9}, "with_other_settings": {"r²SCAN on four k-points": {"eV": 13.68, "percent_over_r²SCAN": -0.1}}, "the_methods_agree_on_its_sign": true}, "energy_stored_in_the_relaxed_damage": {"r²SCAN": {"eV": 8.28}, "PBEsol": {"eV": 8.1, "percent_over_r²SCAN": -2.1}, "RPBE": {"eV": 8.22, "percent_over_r²SCAN": -0.7}, "HSE06": {"eV": 9.12, "percent_over_r²SCAN": 10.2}, "with_other_settings": {"r²SCAN on four k-points": {"eV": 8.29, "percent_over_r²SCAN": 0.2}}, "the_methods_agree_on_its_sign": true}, "spin": "In r²SCAN, from parallel moments on the atoms around the damage, spin lowers its energy by 0.08 eV (1%), with a net moment of 1.6 μB."}, "projectiles_from_r²SCAN's_threshold_for_any_damage": {"about": "The least energy with which each could hand a free atom of this element 15.0 eV, in one head-on collision. These aren't a real ion's thresholds: it loses energy on its way in and pushes on several atoms at once, but in a compound can hand on more by way of another element's atom.", "ions_eV": {"H": 691.0, "He": 180.0, "B": 71.5, "F": 44.2, "Ar": 25.6, "As": 18.2, "Xe": 15.4}, "electron_keV": 732.0}, "structures": {"about": "Lengths are in Å, positions are Cartesian, and atoms are counted from 0.", "primitive_cell": {"symbols": ["W", "W", "S", "S", "S", "S"], "cell": [[3.1731, 0.0, 0.0], [-1.5865, 2.748, 0.0], [0.0, 0.0, 12.4532]], "positions": [[0.0, 1.832, 3.1133], [1.5865, 0.916, 9.3399], [0.0, 1.832, 7.7764], [1.5865, 0.916, 4.6768], [1.5865, 0.916, 1.5498], [0.0, 1.832, 10.9034]]}, "struck_atom_of_the_primitive_cell": 0, "supercell_in_primitive_vectors": [[3, 2, -1], [2, 3, 1], [5, 0, 0]], "struck_atom_of_the_supercell": {"number": 0, "starts_at": [0.0, 1.832, 3.114]}, "supercell_after_the_kick_of_15.7_eV": {"symbols": ["W", "W", "S", "S", "S", "S", "W", "W", "S", "S", "S", "S", "W", "W", "S", "S", "S", "S", "W", "W", "S", "S", "S", "S", "W", "W", "S", "S", "S", "S", "W", "W", "S", "S", "S", "S", "W", "W", "S", "S", "S", "S", "W", "W", "S", "S", "S", "S", "W", "W", "S", "S", "S", "S", "W", "W", "S", "S", "S", "S", "W", "W", "S", "S", "S", "S", "W", "W", "S", "S", "S", "S", "W", "W", "S", "S", "S", "S", "W", "W", "S", "S", "S", "S", "W", "W", "S", "S", "S", "S", "W", "W", "S", "S", "S", "S", "W", "W", "S", "S", "S", "S", "W", "W", "S", "S", "S", "S", "W", "W", "S", "S", "S", "S", "W", "W", "S", "S", "S", "S", "W", "W", "S", "S", "S", "S", "W", "W", "S", "S", "S", "S", "W", "W", "S", "S", "S", "S", "W", "W", "S", "S", "S", "S", "W", "W", "S", "S", "S", "S"], "cell": [[6.3462, 5.4959, -12.4532], [1.5865, 8.2439, 12.4532], [15.8654, 0.0, 0.0]], "positions": [[-0.02, 1.8, 5.38], [1.61, 0.9, 9.32], [-0.01, 1.8, 7.72], [1.89, 0.75, 4.91], [1.53, 0.96, 1.74], [0.0, 1.83, 10.84], [3.22, 1.83, 3.12], [4.77, 0.91, 9.34], [3.19, 1.83, 7.78], [4.81, 0.92, 4.67], [4.76, 0.92, 1.55], [3.17, 1.83, 10.89], [1.61, 4.63, 3.08], [3.17, 3.66, 9.33], [1.6, 4.59, 7.77], [3.19, 3.69, 4.66], [3.16, 3.65, 1.55], [1.58, 4.58, 10.89], [6.36, 1.84, 3.1], [7.93, 0.91, 9.35], [6.36, 1.83, 7.78], [7.93, 0.92, 4.66], [7.93, 0.92, 1.53], [6.35, 1.83, 10.91], [4.77, 4.59, 3.1], [6.35, 3.66, 9.34], [4.77, 4.58, 7.78], [6.35, 3.68, 4.65], [6.34, 3.67, 1.53], [4.76, 4.58, 10.9], [3.18, 7.35, 3.09], [4.76, 6.41, 9.34], [3.18, 7.33, 7.78], [4.76, 6.43, 4.65], [4.76, 6.42, 1.52], [3.17, 7.33, 10.91], [9.5, 1.84, 3.1], [11.1, 0.91, 9.35], [9.51, 1.83, 7.79], [11.04, 0.91, 4.68], [11.1, 0.92, 1.55], [9.52, 1.83, 10.91], [7.93, 4.59, 3.09], [9.52, 3.66, 9.35], [7.93, 4.58, 7.78], [9.51, 3.68, 4.65], [9.52, 3.67, 1.53], [7.93, 4.58, 10.91], [6.35, 7.34, 3.08], [7.93, 6.41, 9.35], [6.35, 7.33, 7.79], [7.93, 6.42, 4.64], [7.93, 6.42, 1.53], [6.35, 7.33, 10.91], [4.75, 10.07, 3.09], [6.35, 9.16, 9.35], [4.76, 10.07, 7.79], [6.34, 9.16, 4.65], [6.35, 9.17, 1.53], [4.76, 10.07, 10.91], [12.65, 1.82, 3.13], [14.26, 0.9, 9.33], [12.67, 1.83, 7.79], [13.94, 0.73, 4.96], [14.34, 0.97, 1.78], [12.69, 1.83, 10.9], [11.1, 4.59, 3.1], [12.69, 3.66, 9.34], [11.1, 4.58, 7.78], [12.68, 3.69, 4.66], [12.71, 3.64, 1.56], [11.11, 4.58, 10.9], [9.52, 7.34, 3.08], [11.11, 6.41, 9.34], [9.52, 7.33, 7.78], [11.1, 6.43, 4.65], [11.1, 6.41, 1.52], [9.52, 7.33, 10.9], [7.93, 10.08, 3.1], [9.52, 9.16, 9.35], [7.93, 10.07, 7.79], [9.52, 9.15, 4.65], [9.51, 9.17, 1.53], [7.94, 10.07, 10.91], [6.31, 12.81, 3.15], [7.93, 11.91, 9.35], [6.34, 12.8, 7.79], [7.93, 11.88, 4.69], [7.93, 11.97, 1.58], [6.34, 12.82, 10.91], [14.26, 4.63, 3.08], [15.87, 3.68, 9.3], [14.27, 4.59, 7.77], [15.87, 3.92, 4.73], [15.86, 3.7, 1.59], [14.29, 4.58, 10.89], [12.68, 7.35, 3.09], [14.28, 6.41, 9.34], [12.69, 7.33, 7.78], [14.26, 6.47, 4.65], [14.27, 6.44, 1.53], [12.7, 7.33, 10.9], [11.11, 10.07, 3.09], [12.7, 9.16, 9.35], [11.11, 10.07, 7.78], [12.69, 9.17, 4.65], [12.69, 9.17, 1.52], [11.11, 10.07, 10.91], [9.55, 12.81, 3.13], [11.11, 11.9, 9.34], [9.52, 12.8, 7.78], [11.14, 11.86, 4.67], [11.1, 11.92, 1.56], [9.52, 12.83, 10.9], [15.86, 7.35, 3.09], [17.46, 6.42, 9.34], [15.87, 7.33, 7.78], [17.47, 6.47, 4.65], [17.46, 6.43, 1.53], [15.87, 7.33, 10.9], [14.28, 10.08, 3.09], [15.87, 9.16, 9.34], [14.28, 10.08, 7.79], [15.86, 9.18, 4.65], [15.86, 9.18, 1.53], [14.29, 10.07, 10.91], [12.7, 12.82, 3.11], [14.28, 11.91, 9.35], [12.7, 12.82, 7.78], [14.29, 11.91, 4.66], [14.28, 11.92, 1.53], [12.69, 12.82, 10.9], [17.45, 10.09, 3.09], [19.04, 9.16, 9.35], [17.45, 10.08, 7.79], [19.03, 9.17, 4.65], [19.04, 9.17, 1.52], [17.45, 10.07, 10.91], [15.86, 12.83, 3.09], [17.45, 11.9, 9.35], [15.87, 12.82, 7.79], [17.44, 11.9, 4.66], [17.45, 11.92, 1.53], [15.87, 12.82, 10.91], [19.02, 12.82, 3.11], [20.62, 11.9, 9.35], [19.03, 12.82, 7.79], [20.58, 11.86, 4.68], [20.63, 11.92, 1.56], [19.03, 12.82, 10.91]]}}, "run_times": ["r²SCAN+rVV10 relaxation of the crystal's own cell in VASP (6 atoms): 355 s on 16 vCPUs (AMD EPYC).", "r²SCAN relaxation in VASP (150 atoms): 372 s on 32 vCPUs (AMD EPYC).", "a leg of a r²SCAN trajectory in VASP, 6 runs (150 atoms): 902 to 7,243 s each on 32 vCPUs (AMD EPYC).", "r²SCAN relaxation after a trajectory, in VASP, 2 runs (150 atoms): 538 to 654 s each on 32 vCPUs (AMD EPYC).", "single points in VASP (r²SCAN, PBEsol, RPBE), 3 runs (150 atoms): 220 to 340 s each on 32 vCPUs (AMD EPYC, Intel Xeon).", "single point in VASP (r²SCAN), 4 runs (150 atoms): 317 to 930 s each on 32 vCPUs (AMD EPYC).", "single points in VASP (r²SCAN, HSE06), 3 runs (150 atoms): 2,917 to 4,584 s each on 32 vCPUs (AMD EPYC, Intel Xeon).", "r²SCAN single point in VASP, with Bader's charges by critic2 (150 atoms): 208 s on 32 vCPUs (Intel Xeon)."]}